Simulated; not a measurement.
{"formula": "GaCrSbO6", "space_group": "P4_2nm", "property": "infrared spectrum", "method": {"name": "r²SCAN+U (U = 1 eV on Cr), from the harmonic vibrations at Γ and the Born charges, with those charges from Berry phases, and with the electronic permittivity in HSE06", "program": "dft", "known_error": "In our tests of r²SCAN on 200 measured infrared and Raman lines of 41 crystals, half of the frequencies were within 1.6% and nine in ten within 7%, soft ones worst, but no intensity was compared with a measurement; none of those tests was on a magnet."}, "notes": ["In our tests HSE06's electronic permittivity was 5% below the measured one in MnO, and 7 to 25% below PBEsol+U's in four oxides.", "By symmetry, the optical modes are 3B1 + 9B2, seen in Raman spectra alone; 8A1 + 14E, seen in both Raman and infrared spectra; and 3A2, seen in neither.", "Only a few kinds of bond are examined in naming a mode's motion, so it may also stretch others.", "The lines are at their harmonic, transverse frequencies. Stability away from Γ wasn't calculated. Intensities are areas, averaged over directions and for a mole of the formula as it's written. A relative one has the largest as 100, and is null where symmetry forbids the line. Brackets give the direction of the field that is absorbed. Only the main shares of the kinetic energy are given.", "The values leave out spin–orbit coupling.", "The remaining notes are on the crystal's structure and ground state.", "r²SCAN+U can choose the wrong magnetic order, or give one to a crystal that really has none."], "caution": "The crystal's structure or ground state is in some doubt; see the notes after the results.", "values": {"infrared_active_lines": 22, "strongest_line_cm-1": 460, "its_intensity_km_per_mol": 3105, "total_intensity_km_per_mol": 10886, "highest_polar_longitudinal_frequency_cm-1": 806, "lines": [{"frequency_cm-1": 112, "symmetry": "E (⊥ c)", "relative_intensity": 0, "raman_active": true, "kinetic_energy": "Sb 59%, Ga 29%"}, {"frequency_cm-1": 147, "symmetry": "B1", "relative_intensity": null, "raman_active": true, "kinetic_energy": "O 100%"}, {"frequency_cm-1": 158, "symmetry": "E (⊥ c)", "relative_intensity": 2, "raman_active": true, "kinetic_energy": "Ga 45%, Cr 34%"}, {"frequency_cm-1": 183, "symmetry": "B2", "relative_intensity": null, "raman_active": true, "kinetic_energy": "Sb 48%, Ga 35%"}, {"frequency_cm-1": 225, "symmetry": "E (⊥ c)", "relative_intensity": 5, "raman_active": true, "kinetic_energy": "Ga 71%, Sb 24%"}, {"frequency_cm-1": 240, "symmetry": "E (⊥ c)", "relative_intensity": 61, "raman_active": true, "kinetic_energy": "O 78%, Sb 18%"}, {"frequency_cm-1": 244, "symmetry": "A2", "relative_intensity": null, "raman_active": false, "kinetic_energy": "O 100%"}, {"frequency_cm-1": 261, "symmetry": "B2", "relative_intensity": null, "raman_active": true, "kinetic_energy": "Ga 45%, Sb 37%, O 17%"}, {"frequency_cm-1": 272, "symmetry": "A2", "relative_intensity": null, "raman_active": false, "kinetic_energy": "O 100%"}, {"frequency_cm-1": 288, "symmetry": "E (⊥ c)", "relative_intensity": 0, "raman_active": true, "kinetic_energy": "O 93%"}, {"frequency_cm-1": 290, "symmetry": "A1 (∥ c)", "relative_intensity": 0, "raman_active": true, "kinetic_energy": "Ga 68%, Sb 29%"}, {"frequency_cm-1": 316, "symmetry": "E (⊥ c)", "relative_intensity": 2, "raman_active": true, "kinetic_energy": "Cr 44%, O 32%, Sb 19%"}, {"frequency_cm-1": 325, "symmetry": "E (⊥ c)", "relative_intensity": 52, "raman_active": true, "kinetic_energy": "O 60%, Cr 35%"}, {"frequency_cm-1": 327, "symmetry": "B2", "relative_intensity": null, "raman_active": true, "kinetic_energy": "Cr 60%, O 29%"}, {"frequency_cm-1": 356, "symmetry": "E (⊥ c)", "relative_intensity": 8, "raman_active": true, "kinetic_energy": "Cr 52%, O 18%, Ga 16%"}, {"frequency_cm-1": 372, "symmetry": "A1 (∥ c)", "relative_intensity": 8, "raman_active": true, "kinetic_energy": "Cr 45%, Sb 29%, O 16%"}, {"frequency_cm-1": 376, "symmetry": "B1", "relative_intensity": null, "raman_active": true, "kinetic_energy": "O 100%"}, {"frequency_cm-1": 393, "symmetry": "E (⊥ c)", "relative_intensity": 2, "raman_active": true, "kinetic_energy": "O 95%", "motion": "stretches Cr–O"}, {"frequency_cm-1": 398, "symmetry": "B1", "relative_intensity": null, "raman_active": true, "kinetic_energy": "O 100%"}, {"frequency_cm-1": 433, "symmetry": "A2", "relative_intensity": null, "raman_active": false, "kinetic_energy": "O 100%"}, {"frequency_cm-1": 460, "symmetry": "A1 (∥ c)", "relative_intensity": 100, "raman_active": true, "kinetic_energy": "O 60%, Cr 37%", "motion": "stretches Cr–O"}, {"frequency_cm-1": 466, "symmetry": "E (⊥ c)", "relative_intensity": 23, "raman_active": true, "kinetic_energy": "O 99%", "motion": "stretches Cr–O and Ga–O"}, {"frequency_cm-1": 506, "symmetry": "E (⊥ c)", "relative_intensity": 0, "raman_active": true, "kinetic_energy": "O 93%", "motion": "stretches Cr–O and Ga–O"}, {"frequency_cm-1": 546, "symmetry": "B2", "relative_intensity": null, "raman_active": true, "kinetic_energy": "O 96%", "motion": "stretches Ga–O"}, {"frequency_cm-1": 558, "symmetry": "E (⊥ c)", "relative_intensity": 14, "raman_active": true, "kinetic_energy": "O 98%"}, {"frequency_cm-1": 565, "symmetry": "A1 (∥ c)", "relative_intensity": 2, "raman_active": true, "kinetic_energy": "O 97%", "motion": "stretches Ga–O"}, {"frequency_cm-1": 597, "symmetry": "E (⊥ c)", "relative_intensity": 3, "raman_active": true, "kinetic_energy": "O 93%"}, {"frequency_cm-1": 604, "symmetry": "A1 (∥ c)", "relative_intensity": 0, "raman_active": true, "kinetic_energy": "O 99%", "motion": "stretches Cr–O"}, {"frequency_cm-1": 619, "symmetry": "B2", "relative_intensity": null, "raman_active": true, "kinetic_energy": "O 90%", "motion": "stretches Ga–O and Cr–O"}, {"frequency_cm-1": 638, "symmetry": "E (⊥ c)", "relative_intensity": 63, "raman_active": true, "kinetic_energy": "O 89%", "motion": "stretches Ga–O"}, {"frequency_cm-1": 638, "symmetry": "A1 (∥ c)", "relative_intensity": 0, "raman_active": true, "kinetic_energy": "O 99%"}, {"frequency_cm-1": 654, "symmetry": "B2", "relative_intensity": null, "raman_active": true, "kinetic_energy": "O 99%"}, {"frequency_cm-1": 682, "symmetry": "B2", "relative_intensity": null, "raman_active": true, "kinetic_energy": "O 80%, Cr 16%", "motion": "stretches Cr–O"}, {"frequency_cm-1": 718, "symmetry": "B2", "relative_intensity": null, "raman_active": true, "kinetic_energy": "O 83%"}, {"frequency_cm-1": 739, "symmetry": "A1 (∥ c)", "relative_intensity": 0, "raman_active": true, "kinetic_energy": "O 99%", "motion": "stretches Ga–O"}, {"frequency_cm-1": 761, "symmetry": "A1 (∥ c)", "relative_intensity": 1, "raman_active": true, "kinetic_energy": "O 100%"}, {"frequency_cm-1": 793, "symmetry": "B2", "relative_intensity": null, "raman_active": true, "kinetic_energy": "O 100%"}]}, "structure": {"cell": {"a": 4.528, "c": 9.055}, "sites": [["Ga", "2a", 0, 0, 0], ["Cr", "2a", 0, 0, 0.3319], ["Sb", "2a", 0, 0, 0.6651], ["O", "4c", 0.1921, 0.1921, 0.1686], ["O", "4c", 0.1942, 0.1942, 0.4945], ["O", "4c", 0.2029, 0.2029, 0.8325]], "relaxed_in": "r²SCAN+U (U = 1 eV on Cr)", "starting_structure": "a calculated one from the Alexandria database"}, "ground_state": {"method": "r²SCAN+U", "program": "dft", "energy_above_hull_meV_per_atom": 27, "magnetic_order": "antiferromagnetic", "kind_of_order_is_decided_in_this_method": false}, "notes_on_the_results": {"notes": ["The Born charges, as means over directions and each element's atoms, are 3.72 for Ga, 5.31 for Cr, 5.60 for Sb and −2.44 for O. A line's dipole needn't follow from the mean Born charges, since their principal values run from 3.97 to 6.49 for Cr and from −4.66 to −1.34 for O.", "The remaining notes are on the crystal's structure and ground state.", "The magnetic order is undecided, since the lowest states are too close to rank with confidence.", "The gap depends on the order: in r²SCAN+U and on the same k-points, another state, with a net moment of 2.0 μB per formula unit, has a gap that is 0.29 eV narrower.", "In our tests on oxides of tetravalent or pentavalent Cr, so narrow a gap in r²SCAN with a U was typically a quarter of HSE06's. So it may be several times too narrow, though the only one that we could set against measurement was too wide."]}, "run_times": {"this_property": ["r²SCAN+U finite-difference Γ-point phonons with their ground state (36 atoms, 75 k-points, spin-polarised): 12 min on 16 vCPUs (AMD EPYC).", "r²SCAN+U single point with Berry-phase polarisation, 22 runs (36 atoms, 6×6×6 k-mesh, spin-polarised): 48 s to 5.2 min each on 16 vCPUs, summing to 60 min.", "HSE06 single point (36 atoms, 32 k-points, spin-polarised): 5.0 min on 16 vCPUs (AMD EPYC).", "HSE06 DFPT permittivity and Born charges with their ground state (36 atoms, 32 k-points, further k-points of its own for the field's response, spin-polarised): 21 min on 32 vCPUs (Intel Xeon).", "Together these used 32 vCPU-hours."]}}